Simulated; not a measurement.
{"formula": "Hf2NiRuSb2", "space_group": "I-42d", "property": "elastic stiffness", "method": {"name": "r²SCAN, from the stresses under strains of about 1% with the atoms relaxed, at 0 K", "program": "dft", "known_error": "In our tests of r²SCAN on semiconductors and insulators without moments, the bulk modulus was typically 6% from the measured one (167 crystals), and the shear modulus 4%, mostly too high (57)."}, "notes": ["The constants are the independent ones, in Voigt's notation, with x along a and y in the plane of a and b.", "The first three moduli are a polycrystal's, as Hill's means of Reuss's and Voigt's bounds, and they give the sound speeds and the Debye temperature. The hydrostatic bulk modulus is a single crystal's, in the limit of zero pressure. The minimum conductivity is Cahill's estimate of what vibrations alone would carry in the same solid fully disordered, at high temperature, and isn't the crystal's.", "An elastically stable crystal can still have unstable vibrations.", "The values leave out spin–orbit coupling."], "caution": "The crystal's structure or ground state is in some doubt; see the notes after the results.", "structure": {"cell": {"a": 6.184, "c": 12.343}, "sites": [["Hf", "8d", 0.2479, 0.25, 0.125], ["Ni", "4a", 0, 0, 0], ["Ru", "4b", 0, 0, 0.5], ["Sb", "8d", 0.7551, 0.25, 0.125]], "relaxed_in": "r²SCAN", "starting_structure": "a calculated one from the Open Quantum Materials Database"}, "values": {"bulk_modulus_GPa": 148, "shear_modulus_GPa": 76.4, "young_modulus_GPa": 196, "poisson_ratio": 0.28, "elastically_stable": true, "elastic_constants_GPa": {"C11": 253, "C12": 95.7, "C13": 95.5, "C33": 251, "C44": 75.2, "C66": 74.8}, "density_g_per_cm3": 10.7, "hydrostatic_bulk_modulus_GPa": 148, "bulk_modulus_bounds_GPa": [148, 148], "shear_modulus_bounds_GPa": [76.4, 76.4], "universal_anisotropy_index": 0.0, "bulk_over_shear_modulus": 1.94, "young_moduli_along_x_y_z_GPa": [201, 201, 199], "linear_compressibilities_along_x_y_z_per_TPa": [2.24, 2.24, 2.28], "longitudinal_sound_speed_km_per_s": 4.83, "transverse_sound_speed_km_per_s": 2.67, "mean_sound_speed_km_per_s": 2.98, "debye_temperature_K": 328, "minimum_lattice_thermal_conductivity_W_per_m_K": 0.78}, "ground_state": {"method": "r²SCAN", "program": "dft", "energy_above_hull_meV_per_atom": 0, "magnetic_order": "none"}, "notes_on_the_results": {"notes": ["The remaining notes are on the crystal's structure and ground state.", "Without spin–orbit coupling, a narrow gap in r²SCAN of a compound of Sb, Te, Hg or Tl can be too wide as well as too narrow."]}, "run_times": {"this_property": ["r²SCAN relaxation in a fixed cell for the elastic constants, 4 runs (12 atoms, 245 k-points, 4 steps): 39 to 58 s each on 16 vCPUs (AMD EPYC), summing to 3.1 min."]}}